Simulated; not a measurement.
{"material": "amorphous SiO₂/largely crystalline HfO₂ with an oxide layer of 75% Ac and 25% Mg", "family": "dipole layers between amorphous silica and largely crystalline hafnia", "design": {"dopant": "Mg", "codopant": "Ac", "share": 75}, "added_cations_1e14_per_cm2": {"Ac": 5.44, "Mg": 1.81}, "method": "Learned potentials made this structure. NEP89 quenched the two films, and PET-MAD relaxed them, and then, with every mass set to 25 u, melted the middle of the stack at 5000 K, held it at 3200 K for 4.5 ps, cooled it to 1400 K in 9 ps and then to 100 K, and relaxed it. r²SCAN at 500 eV (PAW, Γ point, dipole correction) then relaxed it for up to 12 steps, towards 0.12 eV/Å. Atoms tagged 0 stayed where the potentials put them, and those tagged 2 moved as one body. The undoped stacks' and crystalline oxides' values were calculated beforehand in the DFT code, with the same PAW files. A threshold shift is the vacuum step of a blank, which is the same stack with a layer of HfO₂, less this stack's.", "check_against_measurements": "This method missed its check: for six elements, differences between mean shifts were 0.32 V off, where 0.25 was allowed and predicting no change gives 0.44. That supports a large change's direction, and not its size. The other quantities are unchecked. No measured shift was compared for Ac.", "limits": "There is no silicon channel, gate metal or fixed charge, and the layer was put at the interface by hand. The potentials have no explicit long-range electrostatics. PET-MAD's energies favour large dipoles more than r²SCAN's do, so it probably exaggerates differences between layers. The slab's free faces can set its gap. The melt's height is fixed by an assumed volume for each oxide, which the added thickness mostly repeats.", "note": "This is one small glass. Its step scatters from glass to glass by 0.6 to 1.2 V, depending on the layer, so only the mean of many is a prediction. A state's shares are as the DFT code divides it among the atoms, and another division would give other shares.", "zero_of_the_shifts": "The blank only adds HfO₂ to HfO₂, which should shift nothing, yet its vacuum step lies 0.26 ± 0.05 V from that of the stack with no layer, for an unknown cause. So the zero of these shifts is unsure by about that much, and those from the blank were mostly more negative than the measured ones.", "threshold_shift_of_all_cells_V": {"mean": -0.437, "standard_error": 0.076, "cells": 127, "mean_from_the_stack_with_no_layer": -0.168}, "r2SCAN": {"vacuum_step_hafnia_less_silica_eV": -2.773, "slab_gap_eV": 2.777, "highest_filled_state_shares": {"Si": 0.04, "O": 0.94, "Hf": 0.0, "Mg": 0.0, "Ac": 0.02}, "lowest_empty_state_shares": {"Si": 0.0, "O": 0.43, "Hf": 0.57, "Mg": 0.0, "Ac": 0.0}, "threshold_shift_V": 0.691, "largest_force_left_eV_per_angstrom": 0.082, "dopants": {"Ac": {"effective_coordination_number": 6.14, "oxygen_bond_angstrom": 2.551, "share_of_its_oxygens_on_Si": 0.48, "share_of_its_oxygens_on_Hf": 0.68}, "Mg": {"effective_coordination_number": 4.51, "oxygen_bond_angstrom": 1.971, "share_of_its_oxygens_on_Si": 0.0, "share_of_its_oxygens_on_Hf": 1.0}}, "Si_O_Si_bridges": 42, "oxygens_on_one_Si": 12, "O_O_bonds": 0}, "structure_from_the_learned_potentials": {"cell_angstrom": [10.5, 10.5, 29.0], "elements": "Si Si Si O O Si O Si O O O O O Si O Si O Si O O O Si O O Si O O O O O Si Si Si O Si Si O Si O O O O Si O Si O O O O O Si Si O O O Si Si O O O Si O O Si O O O O O O O O Hf O O O Hf O O O O O O O O O O O Hf Hf O O O O Hf O Hf Hf Hf Hf Hf O O O O Hf O Hf O Hf Hf O O O O Hf O O Hf O Hf Hf Hf O O Hf Hf O Hf Hf O O O O Hf O O O O O O O O O O Mg Ac O Ac O Mg O O Ac Ac O O Ac O O O O Ac", "tags": "1000001001111010101000100000111111001100000110100011111111101111011010001222122122122221111112211121212112121222112111222112211122122121112212211111111111111111111", "positions_angstrom": [[5.64, 2.736, 13.932], [4.351, 6.326, 8.603], [2.448, 8.462, 7.754], [2.838, 4.144, 5.914], [7.627, 9.33, 5.057], [5.653, 1.527, 7.504], [4.912, 1.004, 8.859], [7.677, 0.293, 5.751], [6.146, 0.677, 6.184], [5.628, 10.176, 12.674], [9.761, 5.955, 11.774], [3.852, 6.444, 10.154], [8.362, 6.035, 14.042], [7.079, 5.138, 5.857], [7.718, 10.033, 10.976], [1.261, 4.443, 6.164], [1.309, 6.066, 9.745], [0.442, 7.311, 6.105], [5.143, 9.414, 10.246], [1.574, 8.473, 6.371], [0.241, 3.421, 5.363], [9.214, 2.897, 5.679], [7.479, 4.825, 11.377], [8.537, 1.519, 5.02], [8.112, 7.9, 5.687], [5.745, 7.101, 8.445], [7.882, 7.853, 7.308], [10.353, 6.924, 7.556], [0.378, 5.607, 14.243], [9.203, 1.308, 12.188], [1.459, 9.334, 10.436], [9.12, 0.344, 10.874], [8.639, 5.564, 10.598], [9.553, 4.911, 9.4], [7.291, 6.694, 8.297], [4.309, 4.074, 6.593], [2.492, 5.678, 12.223], [6.289, 9.349, 11.413], [3.362, 9.729, 8.102], [4.557, 2.524, 6.905], [8.149, 4.062, 5.295], [8.451, 0.153, 7.169], [8.473, 1.536, 8.037], [0.018, 9.947, 10.885], [4.046, 10.292, 9.456], [7.405, 5.312, 7.448], [1.364, 8.633, 8.983], [3.285, 7.091, 7.669], [7.002, 2.208, 8.107], [9.685, 7.836, 5.252], [2.369, 6.509, 10.855], [8.659, 2.286, 13.34], [8.023, 6.808, 9.72], [9.504, 3.695, 13.292], [3.096, 9.911, 13.786], [4.652, 10.457, 13.909], [1.782, 0.14, 14.553], [9.087, 1.208, 9.507], [4.796, 3.996, 13.425], [4.376, 4.826, 8.027], [9.603, 5.363, 13.282], [7.034, 2.411, 13.157], [2.272, 0.491, 16.056], [0.257, 5.634, 8.59], [0.984, 4.418, 7.784], [2.702, 10.429, 10.429], [0.867, 9.293, 15.051], [9.368, 2.627, 7.277], [6.519, 7.868, 11.859], [7.318, 6.586, 5.122], [1.026, 5.926, 5.526], [5.529, 4.662, 5.667], [2.432, 10.149, 20.39], [3.81, 6.393, 22.157], [6.297, 1.147, 23.916], [3.81, 9.893, 22.159], [7.014, 2.772, 19.852], [6.339, 6.394, 21.96], [1.092, 6.389, 21.98], [0.633, 7.489, 17.787], [6.296, 4.645, 23.914], [3.498, 1.14, 23.977], [2.626, 5.89, 18.846], [8.737, 8.141, 23.98], [1.052, 4.64, 23.937], [6.297, 8.15, 23.91], [9.066, 2.886, 22.165], [2.029, 0.044, 18.554], [9.249, 9.829, 19.632], [5.39, 8.123, 16.219], [7.597, 8.622, 19.765], [9.664, 9.75, 17.736], [6.346, 2.387, 18.05], [6.339, 9.9, 21.956], [2.349, 6.39, 23.56], [7.604, 0.709, 19.78], [0.974, 6.658, 19.661], [10.073, 3.17, 16.203], [10.184, 1.138, 22.46], [1.395, 9.263, 17.12], [7.59, 9.892, 23.544], [5.581, 9.936, 17.881], [1.093, 9.892, 21.979], [5.494, 6.995, 18.063], [8.255, 6.449, 18.552], [2.348, 2.889, 23.56], [6.297, 4.683, 19.713], [10.181, 4.638, 22.462], [10.082, 1.949, 17.656], [7.59, 6.391, 23.547], [2.348, 9.891, 23.561], [9.066, 9.889, 22.163], [10.263, 8.243, 20.37], [1.279, 1.358, 13.699], [6.341, 2.89, 21.957], [0.41, 2.796, 19.399], [5.29, 10.202, 15.369], [0.039, 0.946, 20.318], [7.589, 2.888, 23.546], [3.497, 8.14, 23.976], [4.928, 4.643, 22.441], [6.214, 4.333, 16.851], [6.649, 6.716, 19.651], [1.094, 2.885, 21.978], [3.812, 2.892, 22.161], [2.396, 4.639, 17.218], [6.01, 9.893, 19.77], [2.408, 8.277, 20.021], [4.927, 8.144, 22.438], [4.929, 1.143, 22.44], [3.232, 8.393, 16.955], [1.053, 8.142, 23.937], [8.736, 4.638, 23.978], [2.211, 2.905, 18.679], [10.182, 8.141, 22.462], [0.082, 4.832, 20.217], [8.804, 3.196, 19.517], [4.282, 3.93, 17.232], [1.053, 1.142, 23.937], [8.739, 1.137, 23.979], [4.389, 0.731, 20.222], [9.067, 6.39, 22.168], [3.496, 4.642, 23.975], [5.068, 8.146, 20.336], [1.955, 8.054, 11.399], [9.111, 4.813, 18.612], [7.594, 0.518, 16.584], [4.689, 7.652, 14.44], [8.877, 6.935, 16.259], [6.32, 6.036, 15.861], [3.743, 7.501, 18.76], [1.552, 3.211, 15.867], [8.341, 4.244, 16.763], [2.299, 3.598, 13.664], [6.144, 6.031, 13.071], [8.952, 1.823, 14.9], [4.449, 1.603, 13.859], [2.334, 7.335, 14.122], [7.339, 8.669, 16.071], [2.791, 5.512, 15.503], [0.287, 4.587, 17.643], [6.109, 2.858, 15.484], [3.889, 1.484, 17.501]]}, "structure_after_r2SCAN": {"cell_angstrom": [10.5, 10.5, 29.0], "elements": "Si Si Si O O Si O Si O O O O O Si O Si O Si O O O Si O O Si O O O O O Si Si Si O Si Si O Si O O O O Si O Si O O O O O Si Si O O O Si Si O O O Si O O Si O O O O O O O O Hf O O O Hf O O O O O O O O O O O Hf Hf O O O O Hf O Hf Hf Hf Hf Hf O O O O Hf O Hf O Hf Hf O O O O Hf O O Hf O Hf Hf Hf O O Hf Hf O Hf Hf O O O O Hf O O O O O O O O O O Mg Ac O Ac O Mg O O Ac Ac O O Ac O O O O Ac", "tags": "1000001001111010101000100000111111001100000110100011111111101111011010001222122122122221111112211121212112121222112111222112211122122121112212211111111111111111111", "positions_angstrom": [[5.557, 2.625, 13.814], [4.351, 6.326, 8.603], [2.448, 8.462, 7.754], [2.838, 4.144, 5.914], [7.627, 9.33, 5.057], [5.653, 1.527, 7.504], [4.908, 1.005, 8.86], [7.677, 0.293, 5.751], [6.146, 0.677, 6.184], [5.637, 10.03, 12.676], [9.71, 5.905, 11.755], [3.836, 6.44, 10.148], [8.195, 5.867, 13.954], [7.079, 5.138, 5.857], [7.681, 10.015, 10.9], [1.261, 4.443, 6.164], [1.292, 6.071, 9.725], [0.442, 7.311, 6.105], [5.106, 9.389, 10.234], [1.574, 8.473, 6.371], [0.241, 3.421, 5.363], [9.214, 2.897, 5.679], [7.432, 4.747, 11.243], [8.537, 1.519, 5.02], [8.112, 7.9, 5.687], [5.745, 7.101, 8.445], [7.882, 7.853, 7.308], [10.353, 6.924, 7.556], [0.23, 5.582, 14.261], [9.15, 1.236, 12.158], [1.45, 9.337, 10.423], [9.093, 0.301, 10.834], [8.619, 5.52, 10.553], [9.557, 4.867, 9.375], [7.291, 6.694, 8.297], [4.309, 4.074, 6.593], [2.45, 5.646, 12.18], [6.289, 9.279, 11.362], [3.362, 9.729, 8.102], [4.557, 2.524, 6.905], [8.149, 4.062, 5.295], [8.451, 0.153, 7.169], [8.473, 1.536, 8.037], [-0.005, 9.914, 10.864], [4.034, 10.295, 9.455], [7.405, 5.312, 7.448], [1.362, 8.636, 8.971], [3.285, 7.091, 7.669], [7.002, 2.208, 8.107], [9.685, 7.836, 5.252], [2.344, 6.511, 10.834], [8.593, 2.241, 13.269], [8.075, 6.799, 9.682], [9.494, 3.616, 13.211], [3.016, 9.808, 13.711], [4.581, 10.326, 13.844], [1.693, 0.022, 14.476], [9.1, 1.206, 9.493], [4.697, 3.882, 13.344], [4.376, 4.826, 8.027], [9.504, 5.287, 13.243], [6.976, 2.395, 13.048], [2.165, 0.361, 15.989], [0.24, 5.628, 8.581], [0.984, 4.418, 7.784], [2.681, 10.448, 10.417], [0.764, 9.183, 14.96], [9.368, 2.627, 7.277], [6.581, 7.79, 11.724], [7.318, 6.586, 5.122], [1.026, 5.926, 5.526], [5.529, 4.662, 5.667], [2.342, 10.003, 20.296], [3.731, 6.241, 22.082], [6.218, 0.995, 23.841], [3.731, 9.74, 22.083], [6.916, 2.624, 19.751], [6.26, 6.241, 21.884], [1.013, 6.237, 21.905], [0.541, 7.333, 17.684], [6.217, 4.492, 23.838], [3.418, 0.987, 23.902], [2.531, 5.749, 18.784], [8.658, 7.989, 23.904], [0.972, 4.488, 23.861], [6.218, 7.997, 23.834], [8.987, 2.734, 22.089], [1.96, -0.099, 18.476], [9.15, 9.673, 19.564], [5.31, 7.995, 16.134], [7.511, 8.463, 19.739], [9.59, 9.594, 17.688], [6.293, 2.271, 17.944], [6.26, 9.748, 21.88], [2.27, 6.238, 23.484], [7.516, 0.559, 19.699], [0.863, 6.5, 19.529], [9.996, 3.072, 16.112], [10.105, 0.986, 22.384], [1.296, 9.149, 17.028], [7.511, 9.739, 23.469], [5.51, 9.78, 17.816], [1.014, 9.739, 21.903], [5.389, 6.842, 18.003], [8.155, 6.303, 18.502], [2.269, 2.736, 23.484], [6.18, 4.533, 19.737], [10.102, 4.486, 22.387], [9.996, 1.818, 17.54], [7.51, 6.239, 23.471], [2.269, 9.738, 23.485], [8.987, 9.737, 22.087], [10.184, 8.098, 20.304], [1.185, 1.242, 13.63], [6.262, 2.737, 21.881], [0.322, 2.653, 19.261], [5.165, 10.123, 15.338], [-0.037, 0.791, 20.243], [7.51, 2.735, 23.47], [3.418, 7.988, 23.9], [4.849, 4.49, 22.365], [6.124, 4.208, 16.697], [6.542, 6.557, 19.562], [1.015, 2.732, 21.902], [3.733, 2.739, 22.085], [2.331, 4.5, 17.129], [5.931, 9.736, 19.691], [2.301, 8.137, 19.945], [4.848, 7.992, 22.363], [4.85, 0.99, 22.364], [3.12, 8.253, 16.871], [0.974, 7.99, 23.861], [8.656, 4.485, 23.902], [2.129, 2.753, 18.601], [10.103, 7.988, 22.386], [-0.024, 4.684, 20.169], [8.701, 3.046, 19.443], [4.213, 3.799, 17.18], [0.974, 0.99, 23.861], [8.66, 0.985, 23.903], [4.328, 0.578, 20.163], [8.988, 6.238, 22.092], [3.417, 4.49, 23.899], [4.964, 8.004, 20.269], [1.946, 8.051, 11.374], [8.994, 4.662, 18.535], [7.522, 0.383, 16.485], [4.629, 7.622, 14.336], [8.809, 6.797, 16.144], [6.173, 5.926, 15.772], [3.634, 7.362, 18.664], [1.463, 3.109, 15.787], [8.257, 4.156, 16.673], [2.203, 3.5, 13.53], [5.996, 5.95, 12.906], [8.86, 1.773, 14.827], [4.395, 1.471, 13.716], [2.256, 7.251, 14.107], [7.241, 8.54, 15.998], [2.746, 5.387, 15.448], [0.206, 4.425, 17.628], [6.0, 2.705, 15.381], [3.853, 1.339, 17.394]]}, "run_times": ["melt and quench of 2 cells with the learned potential PET-MAD, 64 runs (163 atoms): 2,132 to 4,833 s each on 4 vCPUs (AMD EPYC, Intel Xeon).", "r²SCAN relaxation, 127 runs (163 atoms): 269 to 2,180 s each on 16 vCPUs (AMD EPYC, Intel Xeon).", "HSE06 single point, 4 runs (163 atoms): 701 to 1,604 s each on 16 vCPUs (AMD EPYC, Intel Xeon)."]}